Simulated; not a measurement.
{"formula": "ErPdBi", "space_group": "F-43m", "property": "the elastic constants, and the bulk, shear and Young's moduli, in a hybrid", "method": {"name": "small strains in a hybrid, starting from the crystal as relaxed in r²SCAN0", "program": "dft", "run_in": "r²SCAN0", "as_run": ["The DFT code strained the relaxed crystal in r²SCAN0. Its stresses are corrected for a coarse k-mesh by runs of r²SCAN. r²SCAN has next to no gap there, so a second coarse mesh checks that correction. With unscreened exchange a metal's shear constants may be further off."], "in_general": "The crystal is strained slightly along each independent direction, in the hybrid that relaxed it and its own magnetic order. Each cell's atoms are relaxed on a coarse k-mesh, and r²SCAN's change of stress on a fine one corrects for that, except in a magnetic or correlated insulator, or where a strain nearly closes r²SCAN's gap. The moduli are Hill's means at 0 K. The DFT code relaxes the crystal and each strained cell's atoms, and gives the stresses. Our own scripts combine them and fit the constants.", "caveats": ["Those differ slightly, which adds to the error of any difference between the runs, and can by itself fail a check.", "Our PAW files hold the 4f electrons of Er in the core, as those of a trivalent ion, so its 4f moments and levels are left out unless a method treats that shell by name."]}, "notes": ["The DFT code strained the relaxed crystal in r²SCAN0. Its stresses are corrected for a coarse k-mesh by runs of r²SCAN. r²SCAN has next to no gap there, so a second coarse mesh checks that correction. With unscreened exchange a metal's shear constants may be further off."], "values": {"bulk_modulus_in_GPa": 96, "shear_modulus_in_GPa": 48, "Young's_modulus_in_GPa": 124}, "structure": {"cell": {"a": 6.6}, "sites": [["Er", "4a", 0, 0, 0], ["Pd", "4c", 0.25, 0.25, 0.25], ["Bi", "4b", 0.5, 0.5, 0.5]], "relaxed_in": "r²SCAN0", "starting_structure": "a calculated one from the Materials Project"}, "notes_on_the_results": {"notes": ["Elastic constants in GPa (atoms relaxed under strains of about 2%): C₁₁ = 153, C₁₂ = 67.4, C₄₄ = 52.6.", "A polycrystal, by Hill's mean: bulk modulus 95.8 GPa, shear modulus 48.3 GPa, Young's modulus 124 GPa, Poisson's ratio 0.28.", "With 512 k-points on the coarse mesh in place of 343, the bulk and shear moduli are 95.7 and 48.3 GPa, and single strains' stiffnesses move by up to 1%.", "Held at r²SCAN0's lattice and not its own, and with its atoms relaxed, r²SCAN gives a bulk modulus of 96.9 GPa and a shear modulus of 44.7 GPa."], "on_the_method": {"caveats": ["With 512 k-points on the coarse mesh in place of 343, the bulk and shear moduli are 95.7 and 48.3 GPa, and single strains' stiffnesses move by up to 1%."]}}, "run_times": {"this_calculation": ["r²SCAN relaxation in a fixed cell for the elastic constants (3 atoms, 16×16×16 k-mesh, 1 step): 13 s on 4 vCPUs (AMD EPYC).", "r²SCAN relaxation in a fixed cell for the elastic constants, 2 runs (3 atoms, 16×16×16 k-mesh): 49 s (5 steps) and 91 s (4 steps) on 16 vCPUs.", "r²SCAN0 relaxation in a fixed cell for the elastic constants, 2 runs (3 atoms, 7×7×7 k-mesh, 3 steps): 2.7 to 3.1 min each on 16 vCPUs (AMD EPYC).", "r²SCAN single point for the elastic constants, 4 runs (3 atoms): from 6 s (7×7×7 k-mesh) to 8 s (8×8×8 k-mesh) on 4 vCPUs (AMD EPYC), summing to 29 s.", "r²SCAN single point for the elastic constants, 2 runs (3 atoms, 16×16×16 k-mesh): 38 to 42 s each on 4 vCPUs (AMD EPYC).", "r²SCAN0 single point for the elastic constants, 2 runs (3 atoms, 8×8×8 k-mesh): 95 s to 2.1 min each on 16 vCPUs.", "Together these used 3.3 vCPU-hours."]}}